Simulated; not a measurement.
{"formula": "Ca2LaNi8Pt", "space_group": "R-3m", "property": "Bader charges", "method": {"name": "r²SCAN, with Bader's analysis of the density", "program": "our DFT code", "known_error": "In our tests on over 100 crystals, our DFT code's and VASP's mean charges of an element differed by 0.01 e in the median, and by about 0.3 e at most, in perchlorates, where our DFT code's match a calculation with all the electrons."}, "notes": ["Sites are numbered by element in the order of the structure's list, and are given only where an element's atoms differ by 0.05 e or more.", "A Bader charge is not an oxidation state: in a salt it's usually smaller, and in an alloy it also counts how the atoms share the space.", "Our own script averages the atoms' charges, and gives any maximum of the density on a bond between two like atoms of a non-metal or metalloid to those atoms.", "Electrons between the atoms, as in an electride, count as an atom's unless the density has a maximum there.", "The values leave out spin–orbit coupling."], "caution": "The crystal's structure or ground state is in some doubt; see the notes after the results.", "values": {"mean_charges_e": {"Ca": 1.3, "La": 1.42, "Ni": -0.34, "Pt": -1.3}, "charges_of_unlike_sites_e": {"Ni1": -0.27, "Ni2": -0.36}, "mean_basin_volumes_Å3": {"Ca": 12.3, "La": 19.4, "Ni": 14.0, "Pt": 23.3}}, "structure": {"cell": {"a": 5.006, "c": 24.791}, "sites": [["Ca", "6c", 0, 0, 0.1408], ["La", "3a", 0, 0, 0], ["Ni", "6c", 0, 0, 0.3326], ["Ni", "18h", 0.1663, 0.8337, 0.2544], ["Pt", "3b", 0, 0, 0.5]], "relaxed_in": "r²SCAN", "starting_structure": "a calculated one from the Open Quantum Materials Database"}, "ground_state": {"method": "r²SCAN", "program": "our DFT code", "energy_above_hull_meV_per_atom": 7, "magnetic_order": "ferromagnetic", "kind_of_order_is_decided_in_this_method": false}, "notes_on_the_results": {"notes": ["The remaining notes are on the crystal's structure and ground state.", "The magnetic order is undecided, since the lowest states are too close to rank with confidence. DFT often gives a metal weak moments that the real one lacks, so this one's may not be real."]}, "run_times": {"this_property": ["Our DFT code, r²SCAN single point with Bader charges (12 atoms, 512 k-points, spin-polarised): 67 s on 16 vCPUs (Intel Xeon)."]}}